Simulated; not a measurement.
{"step": "SiH3SiH2* → SiH3* + SiH2*", "face": "tetragonal MoSi₂(110)", "about": "Part of a network of reactions for the thermal atomic layer deposition of MoSi2 on itself. The slab was cut from the crystal at rev-vdW-DF2's lattice (a = 3.215, c = 7.867 Å), and is 6.8 Å thick, with its lowest 50% of atoms held and Mo and Si outermost. In rev-vdW-DF2 its surface energy is 8% above that of the lowest face that was tried, (112), at chemical potentials midway between those of the film's equilibria with its two neighbouring solids. In rev-vdW-DF2's tests of this slab with Cl, CO and an adatom, a finer k-mesh than the energies' moved an energy of adsorption by up to 0.005 eV (0.2%), a wider cell (where the site was the same) by 0.007 eV (0.3%), and more held layers by 0.04 eV (2.1%), where the percentages are of those energies' mean size. The film is taken to be this form of the crystal, though it may grow in another, or be amorphous.", "method": "Plane-wave PAW DFT in our DFT code. rev-vdW-DF2 made the structures and vibrations, from starts that learned potentials proposed, and r²SCAN+rVV10, optB88-vdW and RPBE are single points on those structures. optB88-vdW is close kin to rev-vdW-DF2, so their agreement shows little, and RPBE has no dispersion, so it binds large fragments too weakly. A star marks what is adsorbed. Each fragment is alone in its cell on a clean face, where a film that grows is crowded and rough. Energies are electronic, with no zero-point energy unless they say so. The slab is Mo28Si56, with its lowest 42 atoms held, in a cell of 1.25 nm² by 22.5 Å, with a dipole correction. Its k-mesh is 2×2 shifted for structures and 3×3 for energies, which are extrapolated from a Gaussian smearing of 0.2 eV. Each energy had a search for lower electronic states. rev-vdW-DF2's also tested for a magnet, and the other methods have spin only where it found one. Wavenumbers are with the slab held still, so by the reduced mass the stretch of a bond to one of its atoms is too low, by up to about half where that atom is much the lighter. Reactants and products are each at their lowest found, and apart, from runs that aren't among those timed here. Atoms count as bonded within 1.22 times the sum of their covalent radii plus 0.1 Å, and hollows of different stacking aren't told apart.", "search": "The learned potential PET-MAD began 18 scans and 40 guesses with the bonds half made, and refined the lowest, which it also tried at 24 other places. Another learned potential climbed from 32 copies of the lowest tops. DFT tried 2 of the lowest paths, and a lower one may exist. Moves between sites and conformers are taken to be faster than the step. One calculator jumped between all these structures, which is the likely cause of any warning on its trajectory's energy.", "known_errors": ["Against 15 barriers of small molecules on Ru, Rh, Ir and NiAl, derived from measurements (three are those of functionals that match molecular beams, one of them RPBE), the mean absolute error was 0.41 eV (46% of the mean size) in rev-vdW-DF2, 0.50 (55%) in r²SCAN+rVV10, 0.35 (39%) in optB88-vdW and 0.16 (18%) in RPBE. On average rev-vdW-DF2 put the 7 from the gas 0.56 eV (77%) too low, the 5 splittings on the surface 0.29 eV (31%) too low and the 3 recombinations 0.28 eV (22%) too high. In rev-vdW-DF2, 29 differences between them of over 0.2 eV (0.87 on average) were 58% off, and 86% had the right sign. So rev-vdW-DF2 missed our pass mark (0.2 eV and 25%, with differences under 50% off and 85% right in sign). RPBE met it. Trends between faces are barely tested. No measured case had a halogen, a precursor or a large ligand, or was on Mo or a silicide.", "A random 162 steps were searched again on PET-MAD alone, about three times as hard and from another seed. In rev-vdW-DF2 its top was over 0.1 eV lower (about 14% of a typical barrier) in 24, and that much higher in 11. Only 10 of the lower ones were converged saddles that lead to the products, and those were at most 0.5 eV lower.", "As a test of the program alone, VASP made r²SCAN+rVV10 single points on the same structures for 1099 steps of smaller fragments without spin. Its barriers differed from our DFT code's by a mean 0.004 eV (0.6% of their mean size), and by at most 0.03."], "outcome": "The top is a saddle that was converged on DFT's forces, with a negative curvature along its mode. DFT relaxations from its two sides gave the structures before and after it. Those could stop at 0.05 eV/Å, so either may be a shelf and no true minimum.", "top_above_the_reactants_eV": {"rev-vdW-DF2": 0.52, "r²SCAN+rVV10": 0.64, "optB88-vdW": 0.48, "RPBE": 0.56, "range": "0.16 eV, 29% of their mean size (0.16 eV without RPBE)"}, "rates": {"about": "By transition-state theory, at kT/h over the highest in free energy of the top and the two sides, with no tunnelling, diffusion or count of equivalent paths. Where two fragments meet, a constant is per site, and is to be multiplied by both coverages. The adsorbate's atoms vibrate harmonically on a rigid slab, with imaginary modes and those under 50 cm⁻¹ raised to that, which understates the entropy of what is loosely bound.", "°C": [200, 300, 400], "forward": {"rev-vdW-DF2_zero_point_change_to_the_top_eV": -0.02, "rev-vdW-DF2_prefactor_over_the_top_at_300_°C_per_s": "6.3e+12", "log10_rate_constant_per_s": {"rev-vdW-DF2": [7.4, 8.4, 9.0], "r²SCAN+rVV10": [6.1, 7.3, 8.2], "optB88-vdW": [7.8, 8.7, 9.4], "RPBE": [7.0, 8.1, 8.8], "range": [1.7, 1.4, 1.2], "range_without_RPBE": [1.7, 1.4, 1.2]}}, "backward": {"rev-vdW-DF2_zero_point_change_to_the_top_eV": -0.02, "rev-vdW-DF2_prefactor_over_the_top_at_300_°C_per_s": "5.4e+12", "log10_rate_constant_per_s": {"rev-vdW-DF2": [7.7, 8.6, 9.2], "r²SCAN+rVV10": [7.1, 8.1, 8.8], "optB88-vdW": [7.3, 8.3, 9.0], "RPBE": [7.3, 8.2, 8.9], "range": [0.6, 0.5, 0.4], "range_without_RPBE": [0.6, 0.5, 0.4]}}}, "in_rev-vdW-DF2": {"apart": {"SiH3SiH2*": "Si to 1 Mo and 2 Si; H to 1 Mo (×2); Si to 1 Mo and 1 Si", "SiH2*": "Si to 1 Mo and 2 Si; H to 1 Mo", "SiH3*": "Si to 1 Mo and 1 Si; H to 1 Mo"}, "along_the_path": {"before": {"eV_against_the_top_on_the_structures_mesh": -0.51, "parting_Si1–Si4_Å": 2.68, "bonded": "Si to 1 Mo and 2 Si; H to 1 Mo (×2); Si to 1 Mo and 1 Si"}, "top": {"eV_against_the_top_on_the_structures_mesh": 0.0, "parting_Si1–Si4_Å": 3.42, "bonded": "Si to 2 Mo and 2 Si; H to 1 Mo (×2); Si to 1 Mo and 2 Si"}, "after": {"eV_against_the_top_on_the_structures_mesh": -0.47, "parting_Si1–Si4_Å": 4.2, "bonded": "Si to 1 Mo and 2 Si (×2); H to 1 Mo (×2)"}}, "at_the_top": {"bonds_to_the_slab_Å": {"Si1–Si(s)": [2.27, 2.29], "Si1–Mo(s)": [2.62, 3.16], "H2–Mo(s)": [1.83], "Si4–Mo(s)": [2.47], "Si4–Si(s)": [2.78, 2.92], "H5–Mo(s)": [1.89]}, "own_bonds_Å": {"Si1–H2": 1.83, "Si1–H3": 1.49, "Si4–H5": 1.64, "Si4–H6": 1.5, "Si4–H7": 1.5}, "bader_charge_e": -0.46, "bader_charges_e": {"Si1": 0.71, "H2": -0.44, "H3": -0.61, "Si4": 1.73, "H5": -0.54, "H6": -0.65, "H7": -0.65}, "work_function_eV": {"clean": 4.45, "with_it": 4.44}, "d_band_centre_of_the_bonded_atoms_when_clean_eV": -0.11, "largest_move_of_a_slab_atom_Å": 0.2, "wavenumbers_cm-1": "179i 100 177 252 278 304 362 426 463 482 513 544 598 746 947 1174 1450 1513 2079 2111 2141", "structure_Å": "Si1 0.00 0.00 1.71; H2 -0.31 -1.80 1.79; H3 -0.14 0.18 3.18; Si4 3.36 0.35 2.21; H5 4.47 -0.77 1.75; H6 4.09 1.32 3.08; H7 2.45 -0.41 3.13; Si(s) 1.50 0.09 -0.02; Si(s) -1.34 0.65 -0.01; Mo(s) -0.33 -1.92 -0.04; Mo(s) 0.55 2.55 -0.08; Si(s) 3.14 2.14 0.09; Mo(s) 3.98 -0.44 -0.04"}}, "run_times": ["a search for a fragment's poses with the learned potential PET-MAD (91 atoms): 212 s on 16 vCPUs (Intel Xeon).", "a search for a step's saddles with the learned potential PET-MAD (91 atoms): 1,033 s on 16 vCPUs (Intel Xeon).", "rev-vdW-DF2 search for a saddle and its ends in our DFT code, with the learned potential PET-MAD choosing the steps, 2 runs (91 atoms): 154 to 1,066 s each on 16 vCPUs (AMD EPYC, Intel Xeon).", "rev-vdW-DF2 relaxation of a slab in our DFT code (84 atoms): 23 s on 16 vCPUs (AMD EPYC).", "rev-vdW-DF2 single point on a slab in our DFT code, with a search for lower electronic states, 3 runs (84 to 91 atoms): 35 to 373 s each on 16 vCPUs (AMD EPYC, Intel Xeon).", "r²SCAN+rVV10 single point on a slab in our DFT code, with a search for lower electronic states, 2 runs (84 to 91 atoms): 124 to 251 s each on 16 vCPUs (AMD EPYC, Intel Xeon).", "optB88-vdW single point on a slab in our DFT code, with a search for lower electronic states, 2 runs (84 to 91 atoms): 40 to 63 s each on 16 vCPUs (AMD EPYC, Intel Xeon).", "RPBE single point on a slab in our DFT code, with a search for lower electronic states, 2 runs (84 to 91 atoms): 101 to 123 s each on 16 vCPUs (Intel Xeon).", "searches for saddles and their ends with a learned potential, and not DFT (91 atoms): 22 s on one shared H100.", "rev-vdW-DF2 force constants of an adsorbate by finite differences in our DFT code, 2 runs (91 atoms): 256 to 439 s each on 16 vCPUs (AMD EPYC, Intel Xeon)."]}